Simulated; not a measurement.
{"formula": "V4O3F9", "space_group": "P1", "property": "relaxed structure and formation energy", "method": {"name": "r²SCAN+U (U = 1 eV on V)", "program": "dft", "known_error": "On oxides and halides with a U in our tests, it missed measured formation enthalpies by 0.03 eV per atom and volumes by 1% on average. Its competing phases and elements may have used any of our builds. Put on one zero, their energies agreed within 0.13 meV per atom in nine of ten, but about one magnetic run in fifty ended in another state."}, "notes": ["The hull is built from a list of measured and predicted phases of these elements, in the same method. Most of those were relaxed by a learned potential and then loosely by DFT, which in a few left the potential's cell as it was.", "The energies of the metals with a U, and of O₂, F₂ and Cl₂, each have a shift that is fitted to measured formation enthalpies.", "In our tests on fluorides of Cr and Co, the method favoured the metal's higher valence by about 0.2 eV per metal atom, which bears on the energy above the hull.", "A label such as V1 counts that element's sites, in the structure's order.", "The formation energy is relative to V's fitted energy, O₂'s fitted energy and F₂'s fitted energy.", "In our tests on five chlorides and bromides, the gap in r²SCAN with a U was up to 1.5 eV too narrow. We have tested no fluoride, whose gap may be several eV too narrow.", "r²SCAN+U can choose the wrong magnetic order, or give one to a crystal that really has none."], "caution": "Some of these results are doubtful; see the notes after them.", "values": {"formation_energy_eV_per_atom": -2.957, "energy_above_hull_meV_per_atom": 3, "band_gap_eV": 0.92, "gap_is_direct": false, "least_direct_gap_eV": 0.98, "density_g_per_cm3": 3.5, "volume_Å3_per_atom": 12.53, "magnetic_order": "ferrimagnetic", "kind_of_order_is_decided_in_this_method": false, "net_moment_μB_per_formula_unit": 0.0, "dimensions_of_bonding": 3, "is_polar": true, "nearest_neighbours_Å": {"V–O": 1.63, "V–F": 1.9}, "neighbours": {"V1, V4, V5 and V8": "1 O at 1.63 to 1.65 Å and 5 F at 1.90 to 2.05 Å [VOF₅ octahedron, uneven bonds, angles 80 to 100°]", "V2 and V3": "2 O (1 at 1.64 to 1.66 and 1 at 1.90 to 1.93 Å) and 4 F at 1.92 to 2.02 Å [VO₂F₄ octahedron, uneven bonds, angles 83 to 98°]", "V6": "2 O at 1.89 and 1.92 Å and 4 F at 1.91 to 1.99 Å [VO₂F₄ octahedron]", "V7": "4 F (2 at 1.90, 1 at 1.91 and 1 at 1.92 Å) and 2 O at 1.94 and 1.96 Å [VF₄O₂ octahedron]", "O1, O2, O3, O4, O5 and O6": "2 V (1 at 1.63 to 1.66 and 1 at 1.89 to 1.96 Å) (155 to 161° apart)", "F1, F2, F3, F4, F5, F6, F7, F8, F9, F10, F11, F12, F13, F14, F15, F16, F17 and F18": "2 V at 1.90 to 2.05 Å (139 to 156° apart)"}, "shortest_distances_of_other_pairs_Å": {"V–V": 3.46}, "lowest_mixture_of_other_formulas": [{"formula": "VOF2", "space_group": "Cc", "share_of_atoms": 0.5, "formation_energy_eV_per_atom": -2.88, "structure_is_from": "our own calculations"}, {"formula": "V2OF5", "space_group": "C2", "share_of_atoms": 0.5, "formation_energy_eV_per_atom": -3.04, "structure_is_from": "the Materials Project"}], "energy_above_that_mixture_meV_per_atom": 3}, "structure": {"cell": {"a": 5.109, "b": 5.293, "c": 17.14, "alpha": 82.79, "beta": 81.73, "gamma": 61.14}, "sites": [["V", "1a", 0, 0, 0], ["V", "1a", 0.0561, 0.1192, 0.6211], ["V", "1a", 0.2289, 0.2248, 0.2441], ["V", "1a", 0.3612, 0.4039, 0.8715], ["V", "1a", 0.4816, 0.4847, 0.4975], ["V", "1a", 0.5768, 0.65, 0.1233], ["V", "1a", 0.7119, 0.7606, 0.747], ["V", "1a", 0.8253, 0.8822, 0.3633], ["O", "1a", 0.3188, 0.9503, 0.1896], ["O", "1a", 0.3208, 0.8168, 0.039], ["O", "1a", 0.5285, 0.5905, 0.831], ["O", "1a", 0.6031, 0.0396, 0.2919], ["O", "1a", 0.7999, 0.3067, 0.5389], ["O", "1a", 0.8962, 0.9283, 0.6647], ["F", "1a", 0.0465, 0.7022, 0.9357], ["F", "1a", 0.0552, 0.0909, 0.3365], ["F", "1a", 0.0875, 0.7046, 0.4514], ["F", "1a", 0.0919, 0.5303, 0.7881], ["F", "1a", 0.1262, 0.1836, 0.9113], ["F", "1a", 0.1331, 0.5588, 0.3071], ["F", "1a", 0.2609, 0.359, 0.5789], ["F", "1a", 0.3388, 0.9892, 0.7033], ["F", "1a", 0.3529, 0.8356, 0.5517], ["F", "1a", 0.3721, 0.4277, 0.1612], ["F", "1a", 0.5526, 0.1695, 0.4369], ["F", "1a", 0.5837, 0.2229, 0.9616], ["F", "1a", 0.6256, 0.0591, 0.8146], ["F", "1a", 0.6377, 0.6434, 0.4062], ["F", "1a", 0.7975, 0.4556, 0.6831], ["F", "1a", 0.7922, 0.8583, 0.0852], ["F", "1a", 0.8308, 0.467, 0.2128], ["F", "1a", 0.8658, 0.337, 0.0606]], "relaxed_in": "r²SCAN+U (U = 1 eV on V)", "before_relaxation": {"source": "a calculated one from the Materials Project", "space_group": "P1", "cell": {"a": 5.092, "b": 5.28, "c": 17.05, "alpha": 82.82, "beta": 81.66, "gamma": 61.26}, "sites": [["V", "1a", 0, 0, 0], ["V", "1a", 0.0575, 0.1159, 0.62], ["V", "1a", 0.2353, 0.2223, 0.2439], ["V", "1a", 0.3643, 0.4013, 0.8714], ["V", "1a", 0.4823, 0.4803, 0.4971], ["V", "1a", 0.5718, 0.6533, 0.1235], ["V", "1a", 0.7148, 0.7577, 0.7465], ["V", "1a", 0.8281, 0.8773, 0.3633], ["O", "1a", 0.3249, 0.935, 0.1878], ["O", "1a", 0.3279, 0.8142, 0.0396], ["O", "1a", 0.5359, 0.591, 0.8305], ["O", "1a", 0.6029, 0.0342, 0.2902], ["O", "1a", 0.8073, 0.2971, 0.5392], ["O", "1a", 0.894, 0.9209, 0.665], ["F", "1a", 0.0476, 0.7011, 0.9355], ["F", "1a", 0.0592, 0.0853, 0.3357], ["F", "1a", 0.0873, 0.7001, 0.4523], ["F", "1a", 0.0976, 0.5299, 0.7868], ["F", "1a", 0.1293, 0.1814, 0.9102], ["F", "1a", 0.1372, 0.5543, 0.3057], ["F", "1a", 0.2632, 0.3553, 0.5808], ["F", "1a", 0.3382, 0.9828, 0.7045], ["F", "1a", 0.3618, 0.8296, 0.5525], ["F", "1a", 0.3757, 0.4173, 0.158], ["F", "1a", 0.5506, 0.1627, 0.4368], ["F", "1a", 0.5844, 0.2212, 0.9626], ["F", "1a", 0.6324, 0.0574, 0.8136], ["F", "1a", 0.6415, 0.6342, 0.4047], ["F", "1a", 0.7974, 0.449, 0.6842], ["F", "1a", 0.8008, 0.8499, 0.0858], ["F", "1a", 0.8321, 0.4564, 0.2111], ["F", "1a", 0.8673, 0.336, 0.0608]]}}, "notes_on_the_results": {"notes": ["DFT reaches this structure both by itself and after a learned potential has taken the relaxation's first steps. No distortion of lower symmetry was looked for, except any that an order of spins or orbitals brings, so the crystal may be unstable against one.", "The lowest orders that were compared lie within 1 meV per magnetic atom of each other, so in this method the crystal would order only below about 10 K, if at all, unless other pairs of spins couple more strongly.", "Through its 1 to 2 O and 4 to 5 F, each V shares corners with 6 V (V–O/F–V 139 to 161°).", "Another structure of this formula, one from the Materials Project in space group C2, lies 3 meV per atom above the crystal, which counts as a tie, and has nearly the same volume.", "The magnetic order is undecided, since the lowest states are too close to rank with confidence. Its opposed V moments are equal, as in an antiferromagnet, and it counts as ferrimagnetic only because no symmetry relates their sites.", "Occupations of the d shells' natural orbitals, out of 1 for each spin, with U = 1 eV on V: V1, majority 0.98, 0.36, 0.35, 0.30, 0.19 and minority 0.28, 0.19, 0.18, 0.17, 0.08; V2, majority 0.94, 0.36, 0.35, 0.31, 0.21 and minority 0.29, 0.20, 0.18 × 2, 0.08; V3, majority 0.95, 0.40, 0.32, 0.25, 0.22 and minority 0.28, 0.21, 0.18, 0.17, 0.09; V4, majority 0.98, 0.35, 0.34, 0.30, 0.19 and minority 0.28, 0.19 × 2, 0.18, 0.08. Other sites are left out.", "The electrons with a U may settle in several states, and this is the lowest that a search found in this cell.", "The band gap runs from the top of the valence bands at the zone-boundary point k = (0, 0.5, 0.5) in the spin of the negative moments to the bottom of the conduction bands at the zone-boundary point k = (0, 0, 0.5) in the other. The least direct gap within one spin lies at the zone-boundary point k = (0.5, 0, 0.5). Here k is in the reciprocal axes of the conventional cell."]}, "run_times": {"relaxation_and_ground_state": ["The learned potential PET-OMat, first guess at the structure, which DFT may not use (32 atoms): 17 s on 4 vCPUs (AMD EPYC).", "r²SCAN+U single point, 66 runs: from 12 s (32 atoms, 60 k-points, light settings) to 5.9 min (32 atoms, 112 k-points, spin-polarised) on 16 vCPUs, summing to 2.1 h.", "r²SCAN+U search for the lowest filling of the orbitals, 3 runs (32 atoms, 9 k-points, spin-polarised, light settings): 3.0 to 21 min each on 4 vCPUs (Intel Xeon), summing to 36 min.", "r²SCAN+U relaxation, 7 runs (32 atoms, spin-polarised): from 1.7 min (60 k-points, 2 steps) to 5.9 min (60 k-points, 11 steps) on 16 vCPUs (Intel Xeon), summing to 24 min.", "r²SCAN+U single point with band energies, 2 runs (32 atoms, 112 k-points, spin-polarised): 1.9 min (bands at 61 k-points) and 4.5 min (bands at 167 k-points) on 16 vCPUs (Intel Xeon).", "Together these used 44 vCPU-hours."]}}